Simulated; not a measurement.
{"formula": "ScHf3S6", "space_group": "C2/m", "property": "surface energy and work function", "of": {"face": "(0 0 1)", "terminations": ["Hf, with 3 S at 1.45 Å beneath it as cut", "3 S, with ScHf2 at 1.50 Å beneath it as cut"]}, "method": {"name": "r²SCAN on a slab", "program": "dft", "known_error": "In our r²SCAN tests, work functions were 0.2 eV too low on average and up to 0.7 (37 faces of 16 crystals), and five elements' mean surface energies within 21% of measurement; compounds' are untested."}, "notes": ["The surface stress is rough: in our test on one face of a metal, it went from 0.8 to 1.9 N/m with the mesh and the thickness.", "The cut breaks 8.8 Hf–S (2.54 to 2.56 Å) bonds per nm², for the two new faces together.", "The slab's two sides differ, so its energy and stress are their means, and any pair of numbers is in the order of the terminations.", "The slab is bare and stoichiometric. A learned potential (PET-OMat) chose its cut and starting positions, from which r²SCAN relaxed it, with its middle held. A reconstruction may have been missed, and no other thickness was tried.", "The values leave out spin–orbit coupling."], "structure": {"cell": {"a": 6.294, "b": 10.787, "c": 6.261, "beta": 109.59}, "sites": [["Sc", "2a", 0, 0, 0], ["Hf", "2d", 0, 0.5, 0.5], ["Hf", "4g", 0, 0.328, 0], ["S", "4i", 0.2533, 0, 0.7522], ["S", "8j", 0.2474, 0.3322, 0.7434]], "relaxed_in": "r²SCAN", "starting_structure": "a calculated one, made by putting other elements into a structure from the Materials Project or the Crystallography Open Database and relaxing it with the learned potential PET-OMat", "slab": {"atoms": 30, "thickness_A": 17.7, "surface_cell": {"a": 6.24, "b": 6.24, "gamma": 119.5}}}, "values": {"mean_surface_energy_J_per_m2": 0.82, "work_function_eV": [2.85, 5.09], "mean_tensile_surface_stress_averaged_over_directions_N_per_m": -0.7, "outer_atoms_move_out_from_slab_middle_A": [{"Hf": -0.56}, {"S": 0.01}]}, "ground_state": {"method": "r²SCAN", "program": "dft", "energy_above_hull_meV_per_atom": 16, "magnetic_order": "none"}, "notes_on_the_results": {"notes": ["Another cut of this face gives 0.73 J/m²."]}, "run_times": {"this_property": ["The learned potential PET-OMat, first guess at the structure, which DFT may not use (10 atoms): 12 s on 4 vCPUs (AMD EPYC).", "The learned potential PET-OMat, screening and relaxations of candidate slabs, 3 runs (at most 112 atoms): from 34 s (1 face) to 4.9 min (17 faces) on 16 vCPUs (AMD EPYC), summing to 6.6 min.", "r²SCAN relaxation in a fixed cell, 4 runs (cell with vacuum): from 40 s (30 atoms, 36 k-points, 7 steps) to 2.7 min (60 atoms, 24 k-points, 6 steps) on 16 vCPUs, summing to 6.4 min.", "r²SCAN single point, 8 runs: from 12 s (10 atoms, 891 k-points) to 2.3 min (50 atoms, 42 k-points, cell with vacuum) on 16 vCPUs, summing to 9.4 min.", "Together these used 6.0 vCPU-hours.", "These runs were for 4 cuts of its faces together."]}}